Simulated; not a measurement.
{"formula": "CsNiTc2O8", "space_group": "P-1", "property": "orbital make-up of the electronic states", "method": {"name": "r²SCAN+U (U = 2.4 eV on Ni), with Löwdin's projections of the states", "program": "our DFT code", "known_error": "In our tests on eleven compounds of Cr to Ni, VASP's U, which acts on other orbitals than our DFT code's, gave the d states 1 to 9 points more of the valence edge, in one made the lowest empty state another band's, and moved the d states' centre up by up to 0.4 eV and the anion's p down by up to 0.6 in the five where those were compared, while another choice of orbitals often changes a share by 10 to 60% of itself."}, "notes": ["Our DFT code projects the states on free atoms' orbitals, made orthogonal by Löwdin's method, and our own script averages over energy, so counts and shares are approximate.", "A shell's centre is the mean energy of the middle 80% of its filled states, over all its element's atoms, and its marks are the means around their 10% and 90% points. Its count includes its share of the bonds, so a formally empty shell has one too.", "What a shell has below the lowest energy that is counted, as in the 2s bands of N, O and F, is left out, so its count can be short.", "Energies are from the Fermi level, and states are counted down to −12 eV, or −17 for Cs 5p. A shell may have gaps between its marks, so its centre is a mean and needn't be a level. Weight in a distant band can pull a mark far out, and the centre too.", "The U lowers the filled states of the shell that it acts on and raises the empty ones, so these figures depend on its size.", "Densities of states are of both spins, and are converged to about 5%, except beside narrow peaks and in dips. Those at the Fermi level are averaged over about 0.1 eV, so beside a steep edge they take in its tail.", "The empty d shell of Cs isn't projected on, though those of Ca, Sr and Ba are. So the other atoms' figures take in part of that weight, and can read up to about a fifth higher than they would beside one of those three.", "The rest of the states lies in shells that aren't named, such as most elements' outer s, or in no orbital, as between the atoms. Most metals' empty p shells aren't projected on, so their neighbours' counts and shares take in part of that weight.", "These states are calculated without spin–orbit coupling, which would split Cs 5p.", "The remaining notes are on the crystal's structure and ground state.", "r²SCAN+U can choose the wrong magnetic order, or give one to a crystal that really has none."], "caution": "The crystal's structure or ground state is in some doubt; see the notes after the results.", "values": {"filled_shells": {"Cs 5p": {"electrons_per_atom": 6.0, "centre_eV": -8.82, "lower_mark_eV": -9.0, "upper_mark_eV": -7.5}, "Ni 3d": {"electrons_per_atom": 8.2, "centre_eV": -4.5, "lower_mark_eV": -7.3, "upper_mark_eV": -3.1}, "Tc 4d": {"electrons_per_atom": 4.3, "centre_eV": -7.26, "lower_mark_eV": -8.4, "upper_mark_eV": -4.2}, "O 2p": {"electrons_per_atom": 4.8, "centre_eV": -5.31, "lower_mark_eV": -7.9, "upper_mark_eV": -3.5}}, "states_at_the_fermi_level_per_eV_per_atom": 0.38, "mean_states_per_eV_per_atom_in_ranges_from_the_fermi_level": {"−1.5 to 0 eV": 0.055, "−0.3 to 0 eV": 0.28, "0 to 0.3 eV": 0.42, "0 to 1.5 eV": 0.41}, "shares_at_the_fermi_level_percent": {"Tc 4d": 46, "O 2p": 43, "Ni 3d": 7, "the rest": 4}, "states_at_the_fermi_level_per_eV_per_atom_of_its_element": {"Ni 3d": 0.32, "Tc 4d": 1.06, "O 2p": 0.24}}, "structure": {"cell": {"a": 5.348, "b": 5.366, "c": 8.512, "alpha": 91.2, "beta": 90.32, "gamma": 119.65}, "sites": [["Cs", "1a", 0, 0, 0], ["Ni", "1b", 0, 0, 0.5], ["Tc", "2i", 0.3483, 0.6645, 0.7025], ["O", "2i", 0.0902, 0.7361, 0.6242], ["O", "2i", 0.2978, 0.3328, 0.6357], ["O", "2i", 0.3069, 0.062, 0.3412], ["O", "2i", 0.317, 0.6493, 0.9039]], "relaxed_in": "r²SCAN+U (U = 2.4 eV on Ni)", "starting_structure": "a calculated one from the Alexandria database"}, "ground_state": {"method": "r²SCAN+U", "program": "our DFT code", "energy_above_hull_meV_per_atom": 61, "magnetic_order": "ferromagnetic", "kind_of_order_is_decided_in_this_method": false}, "notes_on_the_results": {"notes": ["Within 1.5 eV of the Fermi level the density of states, per eV and atom and averaged over about 0.1 eV, is highest (0.80) at +0.45 eV. It stays above half of that from +0.08 to +0.93 eV. Unaveraged, it is under 0.002, as in a gap or a very light band, from about −2.77 to −0.22 eV.", "The remaining notes are on the crystal's structure and ground state.", "The crystal's relaxation began in space group P-3 with 12 atoms in the primitive cell, and didn't keep that symmetry.", "The magnetic order is undecided, since the lowest states are too close to rank with confidence.", "The electrons with a U may settle in several states, and this is the lowest that a search found in this cell.", "The ground state's Fermi level lies about 0.2 eV above a gap of about 2.5 eV, with 1 electron between them for every 12 atoms.", "The crystal comes out as a metal with its U, which suits insulators: a U favours moments, and an order of charges or orbitals that would open a gap can be missed."]}, "run_times": {"this_property": ["Our DFT code, r²SCAN+U single point with density of states (12 atoms, 256 k-points, 1,568-point k-mesh for the density of states, spin-polarised): 3.9 min on 16 vCPUs (Intel Xeon)."]}}